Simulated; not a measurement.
{"film": "amorphous In–Ga–Zn oxide (In:Ga:Zn = 2:2:1)", "defect": "one Cl in place of an O", "series": "Cl atoms in place of O in amorphous In–Ga–Zn oxide (In:Ga:Zn = 2:2:1), from site to site", "method": "Plane-wave PAW DFT in our DFT code, at the one k-point (¼, ¼, ¼) and at the film's own fixed lattice. r²SCAN found the structures, with the middle of a smooth cutoff at 330 eV in the searches and then at 540 eV. HSE06, DD-PBE0 and HISS are single points at those structures, at 510 eV. DD-PBE0 has 1/ε∞ = 0.278 of exact exchange, by the film's calculated ε∞, and HISS is a double range-separated hybrid. An even number of electrons was relaxed without spin, and then tested for a lower magnetic state in r²SCAN, but not in the hybrids. \"HSE06, relaxed\" is no single point, but has each structure converged again in HSE06. At each charge DFT relaxed starting structures about the site. Where a first round of those gave a form of the wanted sort, with an even number of electrons, a learned potential proposed more. The lowest form of that sort was taken, which needn't be the lowest in the cell. Where hops were searched, it then settled, step by step, into any lower minimum that it reaches with its charge kept, either over less than 0.2 eV or, if that minimum is no hop away, by a way no higher than its lowest hop. The film wasn't annealed about it. At +1 it's the ion Cl⁻ at the chosen O's site, or within 2.5 Å of it. At −1, r²SCAN searched for a form that traps two further electrons on metals, of which one lies within 4.2 Å of that site or of the ion. Where there is none, or the level (+1/−1) lies over the conduction edge, it's a shallow donor as far as this search shows, and any such trap is at most metastable. Its starts had the ion at or beside its site, so that form and level are for an ion that has had no time to diffuse away. Parting into a neutral vacancy and a distant ion is often lower, and is estimated apart, where both were calculated. That adds the vacancy's formation energy to that of the added ion that is its cell's lowest in r²SCAN, with no interaction or barrier. Charge 0 wasn't searched, since all three traps of one electron that we tested gave it to the band in a larger cell. A formation energy has the Fermi level at the same method's conduction edge, counts Cl from ½Cl₂ and O from ½O₂ at rest, and has Kumagai and Oba's correction for a charge's images. A level (q/q′) is the Fermi level at which those charges' lowest forms tie. Unless they say otherwise, levels are counted from the same method's conduction edge in the perfect cell, with its atoms at rest, so a positive one is in the band. The valence edge is that cell's highest filled level, and a level under it means that the holes would rather be in the band. Two charges' forms may lie at different places, and what is calculated from both then includes the energy of that move. The edges are from a 2×2×2 mesh through Γ. Electrons that spread over more than a quarter of the atoms are the band's, and give no value. Atoms' charges and spins, lengths and harmonic wavenumbers are r²SCAN's, the last with all but the defect's own atoms held. A free energy adds the ideal gases, those atoms' modes and an O₂'s spin states, less the chosen O's three modes for each O of the film that those atoms include or replace, and no other change in the film's vibrations or edges. To see whether the glass itself had relaxed, each of r²SCAN's forms was undone and relaxed, which can miss a gain. A form one hop away wasn't, and may include one. It's the end of a hop that was recorded, and others may end lower. In, Ga and Zn count as bonded to O, F or N within 2.65, 2.35 and 2.5 Å, and to Cl within 0.35 more. Two anions are bonded within 2.1 Å, or 2.3 with Cl. A metal's count of O leaves out an added O₂. Its bond to O is broken or made if it passes that length by 0.15 Å on both sides. Coordinates are in Å from the middle of the defect's anions, or from the O that has most of a lone hole, as are a form's distances to the chosen site and to other forms. The film's change leaves out any atom that is added or taken out, with its bonds.", "film's_making": "The film is modelled by 8 cubic, periodic and stoichiometric cells of 168 atoms, with no surface and no hydrogen of their own. A learned potential cooled each from a melt, at 10 K/ps from 1,900 to 700 K, at no pressure. r²SCAN relaxed the cells to zero pressure, though a cube keeps a shear stress of about 1 GPa, and aged them: it put a vacancy (neutral, and +2) or a proton at each O, or a hydride beside each metal atom, relaxed, undid that and relaxed again, and kept any form that was over 0.04 eV lower with no O–O or metal–metal bond. A wider search can still find lower ones. A sputtered or ALD film isn't made so, and its structure may differ.", "known_errors": "At 30 sites of ten such defects in three compositions, r²SCAN's search was repeated with up to twice the starts and other random shakes. Of their 55 forms, 51 kept their energy within 0.05 eV. The other four differed by 0.3 to 0.5 eV (20 to 35% of r²SCAN's mean gap), two each way, so a search can miss a lower form. The two that fell were among the five traps beside F or Cl, so the level (+1/−1) may well be too high, there by 0.15 eV. In cells four times as large, relaxed again in r²SCAN at the lower cutoff and with no new search, 55 formation energies moved by 0.13 eV, and 39 levels by 0.12 (root mean squares; both about 9% of that gap). Those of charged added O, of two holes and of two trapped electrons moved by up to 0.5. At the same structures, 16 r²SCAN levels differed in VASP by 0.04 eV, and 47 formation energies by 0.08 (root mean squares; 3 and 6% of that gap). At 15 sites this defect's formation energy at +1 was higher there, by 0.13 eV (9%) on average, for a reason that we haven't traced. From each method's conduction edge, 27 two-electron levels of added O, and of N, F or Cl in an O's place, lay on average 0.60 eV higher in r²SCAN than in the RPA with G₀W₀'s edge, and 0.42 higher in HSE06 (20 and 14% of G₀W₀'s gap). DD-PBE0's and HISS's differed from the RPA's by 2 and 4% of it (root mean squares).", "lab_check": "No energy or level of this defect in an amorphous film was compared with a measurement, so those and their trends with composition are unchecked. In crystals, the enthalpies of making ZnCl₂, GaCl₃ and InCl₃ from their metals' oxides and Cl₂, with O₂ given off, were compared with measured ones, at 298 K and with r²SCAN's harmonic modes. HSE06's were 0.06 eV off for each Cl (a root mean square; 25% of these small enthalpies), within our bar of 0.2 eV, r²SCAN's 28%, DD-PBE0's 24% and HISS's 9%. HSE06's changes between metals were off by 12% of the measured changes, within our bar of 50%. None has dispersion, which would lower these open crystals, so errors may cancel there. HSE06's gap of amorphous InGaZnO₄ is 21% under measured ones, and DD-PBE0's and HISS's are 8 to 9% over.", "cell": {"atoms": "In28 Ga28 Zn14 O98", "side_Å": 13.03, "film's_density_g/cm³": 5.88}, "site": "cell 6, site 84 (InGa3), an O that was chosen at random, apart from its cell's others, though its defect then led to a lower form of the cell", "that_O_in_the_perfect_film": {"its_metals_(and_how_many_O_each_has)": "Ga at 1.86 Å (4 O), Ga at 1.93 Å (5 O), In at 2.23 Å (6 O), Ga at 2.28 Å (5 O)", "Bader_charge_e": -1.33, "electron's_potential_energy_over_the_mean_at_O_eV": -0.09, "atoms_within_3.5_Å_of_it_xyz": "O 0.00 0.00 0.00; Ga 0.59 -0.93 -1.50; Ga 1.03 1.43 0.79; In 1.14 -1.35 1.37; Ga -1.92 -0.72 1.01; O -0.85 -2.22 1.29; O -2.72 -0.06 -0.51; O 0.97 0.48 2.56; O 1.45 -2.31 -0.53; O 2.70 0.42 0.63; O -0.24 2.71 1.30; O -0.81 -1.29 -2.65; O 2.04 -0.18 -2.29; O -1.99 0.69 2.26; O 1.62 2.67 -0.58; Ga -2.54 -1.02 -2.04"}, "cell's_gap_eV": {"r²SCAN": 1.34, "HSE06": 2.45, "DD-PBE0": 3.41, "HISS": 3.35, "HSE06, relaxed": 2.49}, "calculated_static_permittivity_in_the_correction": 12.5, "charges": [{"charge": "+1", "starting_structures": "35", "it_is": "a chloride ion", "its_anions": [{"atom": "Cl", "its_metals_(and_how_many_O_each_has)": "Ga at 2.29 Å (3 O)", "Bader_charge_e": -0.67}], "from_the_chosen_site_Å": 0.85, "film's_change": {"furthest_move": "O by 1.42 Å", "move_over_0.5_Å": "10 O, 2 Ga, 1 In and 1 Zn", "bonds_broken": "6 In–O and 2 Ga–O", "bonds_made": "7 In–O, 2 Ga–O and 1 Zn–O"}, "atoms_within_3.5_Å_xyz": "Cl 0.00 0.00 0.00; Ga 1.17 -1.58 -1.19; Ga -1.70 -1.43 1.69; Ga 1.87 1.43 1.61; O -2.30 -1.97 -0.02; In 1.70 -1.62 1.93; O -0.19 -2.08 -2.27; O 0.31 2.46 1.86; O 2.22 2.21 -0.08; O -1.62 0.14 2.71; O -0.26 -2.55 1.91; O 2.61 -0.72 -1.82; O 1.37 0.19 2.99; O 1.98 -2.69 0.07; O 3.18 -0.06 1.17; Ga -1.96 -2.20 -1.80", "its_own_atoms'_wavenumbers_cm⁻¹": [269, 181, 142], "formation_energy_eV": {"r²SCAN": 1.11, "HSE06": 1.43, "DD-PBE0": 1.79, "HISS": 1.71, "HSE06, relaxed": 1.51}, "of_which_the_images'_correction_in_r²SCAN_eV": 0.13, "to_add_for_a_free_energy_eV": {"against": "1 bar of Cl₂ and 0.2 bar of O₂"}}, {"charge": "−1", "starting_structures": "47, of which 30 shared their charge with a band, or had no bond to hold it", "it_is": "a chloride ion, with two electrons trapped near it", "its_anions": [{"atom": "Cl", "its_metals_(and_how_many_O_each_has)": "In at 2.46 Å (4 O)", "Bader_charge_e": -0.66}], "trapped_electrons": {"of_the_highest_filled_level": "In with 4 O has 19% (and gains 0.65 e), Ga with 3 O has 18% (and gains 0.49 e)", "closest_of_those_metals": "In–Ga at 2.64 Å, against 2.95 in the perfect film"}, "from_the_chosen_site_Å": 2.25, "film's_change": {"furthest_move": "O by 1.55 Å", "move_over_0.5_Å": "13 O, 4 Ga and 1 Zn", "bonds_broken": "7 In–O and 2 Ga–O", "bonds_made": "7 In–O, 1 Ga–O and 1 Zn–O"}, "atoms_within_3.5_Å_xyz": "Cl 0.00 0.00 0.00; In -1.52 1.72 -0.90; Ga -0.87 -2.69 -1.00; O -1.67 2.30 1.03; O -1.28 -2.65 0.79; O 0.92 -2.60 -1.35; O 0.33 2.93 -0.96; O -1.98 -1.60 -2.03; Ga 2.30 -2.36 -0.09; Ga -0.78 -2.10 2.51; In 1.21 3.11 0.91; O 1.39 1.82 2.61; In -1.74 1.22 2.76; O -0.54 -0.48 3.42", "its_own_atoms'_wavenumbers_cm⁻¹": [259, 132, 101], "trapped_electrons'_Kohn–Sham_level_from_the_conduction_edge_eV": {"r²SCAN": -0.33, "HSE06": -0.96, "DD-PBE0": -1.82, "HISS": -1.5, "HSE06, relaxed": -1.05}, "formation_energy_eV": {"r²SCAN": 2.9, "HSE06": 2.82, "DD-PBE0": 2.38, "HISS": 2.45, "HSE06, relaxed": 2.77}, "of_which_the_images'_correction_in_r²SCAN_eV": 0.09, "to_add_for_a_free_energy_eV": {"against": "1 bar of Cl₂ and 0.2 bar of O₂"}}], "between_the_charges'_forms_in_r²SCAN_Å": {"+1 and −1": 1.4}, "levels_from_the_conduction_edge_eV": {"(+1/−1)": {"r²SCAN": 0.9, "HSE06": 0.69, "DD-PBE0": 0.29, "HISS": 0.37, "HSE06, relaxed": 0.63}}, "stablest_of_these_charges_at_the_conduction_edge,_before_any_hop": {"r²SCAN": "+1", "HSE06": "+1", "DD-PBE0": "+1", "HISS": "+1", "HSE06, relaxed": "+1"}, "those_methods_agree_on_it": true, "notes": ["Adding this defect and undoing it lowered the cell by 0.28 eV in r²SCAN, so the search began again from the lower cell, in which the chosen O may have moved, and all values are counted from that.", "At charge −1, in r²SCAN, the highest filled level lies within 0.55 eV of the conduction edge, so in a larger cell the band may take its electrons.", "At charge −1 the ion lies 2.2 Å from its site, so that form may be better seen as an added ion near a neutral vacancy.", "At charge +1, the film doesn't go back once the defect is undone, but in r²SCAN stays 0.23 eV over where it began.", "At charge −1, the film doesn't go back once the defect is undone, but in r²SCAN stays 0.23 eV over where it began.", "In r²SCAN, HSE06, DD-PBE0, HISS and relaxed HSE06 it's a shallow donor here, unless the ion can leave its site behind, and this form at −1 is at most metastable."], "note_on_the_runs": "A run of rough relaxations has up to four, with the time of all and the steps of the longest.", "run_times": ["rough r²SCAN relaxations of a search, in our DFT code, 77 runs (168 atoms): 71 to 1,956 s each on 4 vCPUs (AMD EPYC, Intel Xeon).", "relaxations with a learned potential, and not DFT, 2 runs (168 atoms): 5 to 8 s each on one shared H100.", "r²SCAN relaxation and single point, in our DFT code, 9 runs (168 atoms): 156 to 812 s each on 8 vCPUs (AMD EPYC, Intel Xeon).", "single points in HSE06, DD-PBE0, HISS, with the search for lower states, in our DFT code, 5 runs (168 atoms): 43 to 52 s each on one H100.", "HSE06 relaxation and single point, in our DFT code, 5 runs (168 atoms): 23 to 32 s each on one H100.", "r²SCAN force constants by finite differences, in our DFT code, 6 runs (168 atoms): 201 to 544 s each on 8 vCPUs (AMD EPYC, Intel Xeon).", "the molecule Cl₂ in each method, with its modes, in our DFT code (2 atoms): 482 s on 8 vCPUs (Intel Xeon).", "the molecule O₂ in each method, in our DFT code (2 atoms): 53 s on one H100.", "rough r²SCAN relaxations of a search, in our DFT code (168 atoms): 37 s on 8 vCPUs (AMD EPYC).", "single points in r²SCAN, HSE06, DD-PBE0, HISS, with the search for lower states, in our DFT code (168 atoms): 129 s on one H100.", "single points in HSE06, with the search for lower states, in our DFT code (168 atoms): 37 s on one H100."]}